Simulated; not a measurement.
{"formula": "Na6MoBr12", "space_group": "R-3", "property": "refractive index and optical absorption", "method": {"name": "r²SCAN+rVV10 by independent particles, moved to HSE06's gap, without excitons, local fields, phonons or spin–orbit coupling", "program": "dft", "known_error": "In our tests on 54 crystals with direct gaps over 1.2 eV, it missed the refractive index measured below the gap by 3% on average, while Abbe numbers were about a quarter too high, and absorption near the edge was often only half the measured."}, "notes": ["The onsets share the error of HSE06's gap. We have no test on such crystals, and in our tests on other compounds of early transition metals HSE06 was usually wider than the measured gap, mostly an edge of absorption, by 0.4 to 1.0 eV."], "caution": "Some of these results are doubtful; see the notes after them.", "values": {"refractive_index_at_long_wavelengths": 2.51, "electronic_permittivity": 6.31, "refractive_index_at_589_nm": 0.45, "refractive_index_at_589_nm_by_polarisation": {"across c": 0.54, "along c": 0.31}, "birefringence_at_long_wavelengths": 0.068, "birefringence_at_589_nm": 0.231, "abbe_number": null, "onset_of_direct_absorption_at_1_per_μm_eV": 1.4, "onset_above_band_gap_eV": 0.08, "onset_of_direct_absorption_at_10_per_μm_eV": 1.46, "direct_absorption_at_589_nm_per_μm": 30, "efficiency_of_an_ideal_solar_cell_0.5_μm_thick_by_direct_absorption_percent": 30.3}, "structure": {"cell": {"a": 12.857, "c": 11.906}, "sites": [["Na", "18f", 0.0043, 0.2248, 0.3884], ["Mo", "3a", 0, 0, 0], ["Br", "18f", 0.0083, 0.2195, 0.629], ["Br", "18f", 0.0101, 0.1616, 0.1199]], "relaxed_in": "r²SCAN+rVV10", "starting_structure": "a calculated one from the Alexandria database"}, "ground_state": {"method": "r²SCAN+rVV10", "program": "dft", "energy_above_hull_meV_per_atom": 88, "magnetic_order": "none"}, "notes_on_the_results": {"notes": ["Every transition is moved up by 0.42 eV, which makes the least direct gap 1.38 eV, as in HSE06. The band gap in HSE06 is 1.32 eV, and without phonons nothing is absorbed between the two.", "The transition across r²SCAN+rVV10's least direct gap, at Γ, is weak: its Kane energy 2|p|²/m is 0.07 eV, as a mean over polarisations (0.10 across c and 0.00 along c). That is summed over the 2 transitions within about 0.03 eV of the lowest. The first transition at that point whose mean Kane energy is 1 eV or more lies 2.90 eV higher. But absorption is strong just above that gap, so the transition across the least direct gap doesn't describe the edge.", "The polarisations' onsets lie close together: their spread, from where one reaches 1 per μm to where all do, is 0.01 eV.", "Up to 8 eV, the mean ε₂, smoothed by 0.1 eV, has 5 peaks, of which the lowest in energy and the most prominent are 20 at 1.6 eV, 2.9 at 4.2 eV, 1.6 at 5.5 eV and 6.3 at 6.7 eV.", "Light of 589 nm lies above the direct gap, so the index there is the real part of a complex one, which we haven't tested and which can change fast with the wavelength. The mean index rises by 0.3397 from 656 to 486 nm, for an Abbe number of -1.6, which doesn't count, since the crystal absorbs at or near those wavelengths.", "Sunlight (AM1.5G) offers 35.4 mA/cm² above the band gap of 1.32 eV, of which a film 500 nm thick on a mirror, with no reflection at its front, absorbs 32.3 by direct transitions. With only the radiative loss of a perfect absorber with that gap, a film's efficiency would be 30.3%.", "Spin–orbit coupling, which is left out, narrows the least direct gap by 0.19 eV, and may move the onsets by as much.", "The remaining notes are on the crystal's structure and ground state.", "At its size, the gap in r²SCAN+rVV10 is typically 20 to 40% too narrow, by our tests, and can be under half the real one."]}, "run_times": {"this_property": ["HSE06 single point with band energies (19 atoms, 54 k-points, bands at 3 k-points): 44 s on 32 vCPUs (Intel Xeon).", "HSE06 single point (19 atoms, 54 k-points): 15 s on 32 vCPUs (AMD EPYC).", "r²SCAN+rVV10 single point with independent-particle optics (19 atoms, 81 k-points, 181 bands, k·p interpolation between the k-points): 25 s on 16 vCPUs (Intel Xeon).", "r²SCAN+rVV10 single point with independent-particle optics (19 atoms, 81 k-points, 1 k-point for the optics, 36 empty bands): 29 s on 16 vCPUs (Intel Xeon).", "Together these used 46 vCPU-minutes."]}}